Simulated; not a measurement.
{"formula": "InSiP3", "space_group": "Pnma", "property": "effective masses", "method": {"name": "r²SCAN without spin–orbit coupling or phonons, as the bare bands' conductivity masses, averaged over each edge's carriers at 300 K", "program": "The DFT code and BoltzTraP2 26.3.1"}, "notes": ["A carrier's mass is the harmonic mean over directions.", "The distance to the next band is the least at one k-point, among the states within 0.1 eV of the edge.", "Coordinates of k are in the reciprocal axes of the conventional cell."], "caution": "Some of these results are doubtful; see the notes after them.", "structure": {"cell": {"a": 6.124, "b": 10.182, "c": 6.58}, "sites": [["In", "4a", 0, 0, 0], ["Si", "4c", 0.0005, 0.25, 0.4199], ["P", "4c", 0.1296, 0.25, 0.1011], ["P", "8d", 0.0968, 0.0665, 0.5927]], "relaxed_in": "r²SCAN", "starting_structure": "a calculated one from the Alexandria database"}, "values": {"electron_mass_mₑ": 0.43, "electron_masses_by_direction_mₑ": {"along a": 0.25, "along b": 0.55, "along c": 0.8}, "electron_density_of_states_mass_mₑ": 0.72, "effective_density_of_conduction_states_at_300_K_per_cm3": 1.5e+19, "conduction_bottom_at": "zone-boundary point k = (0.5, 0, 0.5)", "distance_to_the_next_conduction_band_eV": 0.0, "hole_mass_mₑ": 0.59, "hole_masses_by_direction_mₑ": {"along c": 0.32, "along a": 0.8, "along b": 1.4}, "hole_density_of_states_mass_mₑ": 0.77, "effective_density_of_valence_states_at_300_K_per_cm3": 1.7e+19, "valence_top_at": "Γ", "distance_to_the_next_valence_band_eV": 0.19}, "ground_state": {"method": "r²SCAN", "program": "dft", "energy_above_hull_meV_per_atom": 19, "magnetic_order": "none"}, "notes_on_the_results": {"notes": ["Two bands meet at the conduction bottom.", "The gap of these bands, 0.17 eV, is well under HSE06's with spin–orbit coupling, 0.50, so a light band's mass is probably too light.", "The remaining notes are on the crystal's structure and ground state.", "In r²SCAN, a gap as narrow as this crystal's is often half the real one, or less."], "on_the_method": {"known_error": "These bands' gap is far from HSE06's, which our tests don't cover, and a light band's mass can then be off by a factor of two or more."}}, "run_times": {"this_property": ["r²SCAN single point with band energies, 6 runs (20 atoms, 75 k-points): from 12 s (bands at 30 k-points) to 24 s (bands at 177 k-points) on 16 vCPUs (AMD EPYC), summing to 1.9 min.", "BoltzTraP2, band interpolation and Boltzmann transport (20 atoms, 6 bands, 668 irreducible k-points): 11 s on 4 vCPUs (Intel Xeon).", "Together these used 31 vCPU-minutes."]}}